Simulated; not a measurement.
{"formula": "Ta2Pt3S8", "space_group": "Pbam", "property": "vacancy", "of": {"defect": "S vacancy", "site": ["S", "4h", 0.0703, 0.372, 0.5], "charge": 0}, "method": {"name": "r²SCAN supercell, relaxed in a fixed cell", "program": "dft", "known_error": "In 25 pure metals the vacancy's energy was 0.3 eV from the measured one on average and up to 1.1 eV off, and five vacancies other than O's in compounds with a gap were 0.2 to 1.1 eV too low; no alloy or metallic compound was checked, and of magnetic compounds only two oxides, whose O vacancies were 0.3 and 0.9 eV too high."}, "notes": ["It is in a supercell of 78 atoms that repeats every 10.4 Å.", "In the compound the chemical potential of S is at most its element's, and wherever it is lower, the vacancy costs less by as much.", "Only the neutral defect was calculated, though in a crystal with a gap a charged one may cost less.", "An element's sites are numbered in the order in which the structure lists them.", "The values leave out spin–orbit coupling."], "values": {"formation_energy_with_its_atom_put_in_its_element_eV": 2.33, "the_same_with_no_atom_moved_eV": 2.59, "element_as": "orthorhombic S₈ (space group Fddd)", "change_of_net_moment_muB": 0.0}, "structure": {"cell": {"a": 10.618, "b": 14.634, "c": 3.46}, "sites": [["Pt", "2a", 0, 0, 0], ["Pt", "4g", 0.1416, 0.2751, 0], ["Ta", "4h", 0.199, 0.8761, 0.5], ["S", "4g", 0.0321, 0.8427, 0], ["S", "4g", 0.2204, 0.9982, 0], ["S", "4h", 0.0703, 0.372, 0.5], ["S", "4h", 0.2362, 0.7107, 0.5]], "relaxed_in": "r²SCAN", "starting_structure": "a calculated one from the Materials Project"}, "ground_state": {"method": "r²SCAN", "program": "dft", "energy_above_hull_meV_per_atom": 0, "magnetic_order": "none"}, "notes_on_the_results": {"notes": ["Of the sites that DFT relaxed, the cheapest is S3.", "Relaxing moves the nearest atoms: 2 Pt by 0.05 Å inwards; 1 Ta by 0.10 Å outwards.", "The crystal's gap in r²SCAN is 0.89 eV, and the vacancy leaves no level deep in it, and no free electrons or holes. Its filled levels lie in the valence band or near it, so any electrons that it frees lie that low, which doesn't rule out a deep donor.", "A learned potential (PET-OMat) gave DFT its first guesses, and found no other low minimum by pushing the atoms around this vacancy. Also relaxed: S4, 0.04 eV higher (its largest move is Pt's 0.15 Å); S2, 0.50 eV higher (its largest move is Pt's 0.36 Å); S1, 0.87 eV higher (its largest move is Pt's 0.36 Å).", "The remaining notes are on the crystal's structure and ground state.", "At its size, the gap in r²SCAN is typically 20 to 40% too narrow, by our tests, and can be under half the real one."]}, "run_times": {"this_property": ["The learned potential PET-OMat, relaxations of a supercell with a vacancy (77 atoms, 4 defect positions): 51 s on 16 vCPUs (AMD EPYC).", "r²SCAN relaxation in a fixed cell, 7 runs (8 k-points): from 39 s (77 atoms, 6 steps) to 58 s (77 atoms, 8 steps) on 16 vCPUs (AMD EPYC), summing to 5.1 min.", "r²SCAN single point, 19 runs: from 12 s (26 atoms, 72 k-points) to 78 s (77 atoms, 24 k-points) on 16 vCPUs (AMD EPYC), summing to 15 min.", "Together these used 5.5 vCPU-hours.", "Its runs, timed or not, include those on the perfect crystal, but not any shared ones behind its element's energy."]}}